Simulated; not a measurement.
{"material": "amorphous Si₇₅Zr₂₅ oxynitride with 56% N", "nominal_atomic_percent": {"N": 34.15, "O": 26.83, "Si": 29.27, "Zr": 9.76}, "how_its_cells_were_made": "The learned potential PET-MAD-S 1.6 cooled 6 melts of about 100 atoms (starting temperature 3700 to 4300 K) at 81 to 96 K/ps, with its pressure corrected to DFT's, to 45% of their starting temperature, and then to 300 K in a few ps. VASP, in r²SCAN+rVV10 without spin, then relaxed each glass's atoms and volume at 0 K. Springs kept the hot anions from pairing. So fast a quench leaves more disorder than a real glass has, and the composition may really crystallise or unmix.", "cell": "Number 1 of 6. One cell's values scatter about the glass's.", "atoms_in_the_cell": {"N": 34, "O": 27, "Si": 29, "Zr": 10}, "structure": {"method": "A learned potential's quench, last relaxed in r²SCAN+rVV10 by our DFT code.", "cubic_cell_side_angstrom": 10.845, "positions_angstrom": {"N": [[0.12, 0.33, 3.81], [5.72, 0.87, 4.33], [5.26, 8.71, 3.51], [3.06, 4.04, 8.64], [4.8, 1.78, 7.0], [2.07, 1.74, 2.14], [9.76, 5.5, 7.21], [8.53, 0.34, 0.56], [3.24, 6.35, 7.05], [1.02, 10.16, 8.8], [3.77, 2.43, 10.55], [6.34, 9.85, 1.66], [6.96, 10.74, 6.65], [1.93, 6.79, 1.5], [8.63, 8.71, 0.11], [3.09, 2.37, 4.74], [4.19, 5.03, 0.94], [7.64, 4.33, 8.73], [2.97, 8.21, 9.83], [3.33, 0.14, 8.81], [1.36, 1.91, 9.71], [7.32, 5.08, 2.91], [7.12, 6.41, 0.03], [3.19, 9.65, 1.33], [4.63, 2.65, 2.25], [8.59, 1.37, 5.16], [7.96, 9.81, 4.11], [5.55, 6.21, 8.7], [9.9, 2.11, 2.46], [6.07, 3.76, 10.46], [1.56, 4.25, 6.34], [5.73, 6.91, 5.8], [9.66, 6.5, 1.5], [6.26, 9.78, 9.81]], "O": [[7.04, 1.69, 8.87], [1.13, 5.9, 8.59], [0.91, 6.95, 5.69], [8.6, 2.89, 0.12], [0.19, 2.79, 4.89], [9.49, 6.13, 4.16], [4.51, 8.92, 7.98], [1.73, 4.32, 0.23], [1.56, 1.48, 6.91], [0.56, 0.22, 0.96], [10.41, 8.0, 8.05], [3.21, 7.86, 4.82], [4.85, 6.07, 3.59], [9.34, 2.77, 7.6], [9.39, 10.39, 8.62], [9.61, 6.34, 9.77], [10.25, 10.04, 6.33], [0.62, 8.51, 0.51], [2.14, 8.84, 7.04], [5.22, 4.54, 6.73], [7.96, 4.29, 5.93], [5.65, 3.22, 4.52], [4.83, 7.73, 1.01], [2.4, 4.34, 2.81], [7.57, 7.56, 2.73], [0.07, 8.28, 3.08], [7.25, 2.08, 2.29]], "Si": [[4.74, 9.15, 1.9], [4.71, 3.42, 0.67], [7.49, 2.97, 9.8], [8.68, 4.23, 7.38], [1.67, 2.67, 5.79], [2.33, 3.27, 9.97], [8.59, 6.21, 2.84], [4.7, 1.96, 5.35], [8.6, 1.83, 1.38], [2.38, 7.51, 6.15], [6.63, 5.35, 9.66], [0.52, 1.12, 2.32], [2.37, 8.27, 0.56], [9.93, 1.71, 4.19], [7.23, 0.26, 5.01], [4.94, 6.15, 7.1], [2.54, 5.18, 1.38], [1.8, 0.88, 8.44], [7.37, 9.92, 0.28], [0.28, 7.38, 1.74], [6.9, 9.03, 3.08], [8.73, 7.02, 0.1], [2.23, 5.11, 7.65], [2.78, 9.33, 8.52], [3.02, 2.81, 3.03], [10.62, 9.56, 7.82], [10.46, 6.43, 8.43], [4.74, 7.45, 4.51], [5.94, 2.14, 3.18]], "Zr": [[5.82, 6.01, 1.78], [5.12, 8.0, 9.75], [5.48, 10.75, 8.13], [10.12, 10.08, 10.58], [10.76, 5.25, 5.46], [6.48, 5.06, 4.86], [2.64, 0.73, 0.36], [10.06, 9.49, 4.37], [4.94, 3.26, 8.31], [8.6, 0.93, 7.3]]}}, "density": {"method": "The volume that VASP's r²SCAN+rVV10 gave after the learned potential's quench.", "known_error": "It was 4% from the measured density (root mean square) in 45 oxide glasses and dense films.", "g_per_cm3": 3.43}, "thermal_conductivity": {"method": "Calculated by the harmonic theory of Allen and Feldman, in r²SCAN+rVV10 without spin, by our plane-wave PAW DFT code. That relaxed the cell's atoms again at its volume, to 0.003 eV/Å, and found its force constants by perturbation theory, at 500 eV and Γ. They were interpolated to 4×4×4 wavevectors, with the long-ranged forces of the Born charges. A mode's diffusivity sums its couplings to the others by the heat flux, and we gave that sum's delta function a Gaussian's standard deviation of 1.6 meV, which is four spacings of the lower half of the modes. The modes have Bose–Einstein statistics, and the structure is frozen at every temperature. Anharmonicity, the long free paths of sound waves, any electrons' heat and a film's interfaces are left out.", "known_error": "It usually reads low, and it failed its check on films. For about 55 bulk oxide glasses at room temperature, it gave a median 0.8 of the measured value, and 0.65 to 1.1 for eight in ten. About a quarter of those were measured as diffusivities, which we multiplied by our own heat capacities. For 19 oxide and nitride films the median was 0.8 too, but that range was 0.5 to 1.6, and it predicted the changes between one laboratory's films no better than assuming none. In–Zn and In–Ga–Zn oxides read 0.45 to 0.75, and no oxide of Hf or Zr could be checked. Other temperatures are nearly unchecked, and the cold values can be much lower still, as Si₃N₄'s was at 100 K.", "at_300_k_w_per_m_k": 0.875, "along_x_y_and_z_at_300_k_w_per_m_k": [0.923, 0.768, 0.935], "by_temperature_w_per_m_k": {"100 K": 0.384, "150 K": 0.562, "200 K": 0.696, "250 K": 0.798, "300 K": 0.875, "400 K": 0.982, "500 K": 1.05, "600 K": 1.09}}, "dielectric_response": {"method": "Perturbation theory in r²SCAN+rVV10 by our DFT code, on a shifted 2×2×2 mesh, with the ions' part from the harmonic modes at Γ. One soft mode can dominate that part in a cell.", "known_error": "These weren't themselves checked against measurements. In 356 oxide cells both constants were a median 2% above those of a method in VASP, whose static constant erred by about 25% against measured oxides. That one was 1.6 to 1.8 times too high for five of nine films with much La or Zr, and only 0.4 to 0.6 of the four highest measured constants, those of Nb₂O₅, SrTa₂O₆, LaLuO₃ and a bismuth borate.", "electronic_dielectric_constant": 3.84, "static_dielectric_constant": 10.0, "mean_born_charges_e": {"N": -2.46, "O": -2.14, "Si": 3.32, "Zr": 4.52}}, "run_times": ["r²SCAN+rVV10 relaxation, perturbation theory with a field and Allen–Feldman sums in our DFT code (100 atoms): 403 s on 16 vCPUs (AMD EPYC)."]}